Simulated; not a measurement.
{"formula": "La2Ni4AuSi3", "space_group": "P-4m2", "property": "Mössbauer parameters", "of": {"nucleus": "197Au"}, "method": {"name": "r²SCAN", "program": "dft", "known_error": "Those of linear gold(I) were 11 to 38% too small, and those of square-planar gold(III) up to 1.9 mm/s off, most of all where the measured one is near zero."}, "notes": ["Spin–orbit coupling is left out, which can move the gradients at and beside Au. In our tests it moved some heavy elements' by next to nothing, and Bi's in Bi₂Se₃ by over half.", "The line was fitted to shifts from −1.47 to +2.45 mm/s, so one outside that range may be further off."], "values": {"sites": {"Au": {"isomer_shift_mm_per_s": null, "quadrupole_splitting_mm_per_s": 1.89, "Vzz_1e21_V_per_m2": 17.8, "asymmetry": 0, "Vzz_axis": "along c"}}}, "structure": {"cell": {"a": 4.151, "c": 9.713}, "sites": [["La", "2g", 0, 0.5, 0.2469], ["Ni", "1a", 0, 0, 0], ["Ni", "1b", 0.5, 0.5, 0], ["Ni", "2g", 0, 0.5, 0.645], ["Au", "1c", 0.5, 0.5, 0.5], ["Si", "1d", 0, 0, 0.5], ["Si", "2g", 0, 0.5, 0.8845]], "relaxed_in": "r²SCAN", "starting_structure": "a guess, made by putting other elements into a known structure and scaling its cell"}, "ground_state": {"method": "r²SCAN", "program": "dft", "energy_above_hull_meV_per_atom": 114, "magnetic_order": "none"}, "notes_on_the_results": {"notes": ["The parameters are for atoms at rest. Velocities are for the γ ray of 77.3 keV. The splitting has the sign of eQVzz, for the ground level's tabulated quadrupole moment Q of +547 mb (Stone, IAEA, INDC(NDS)-0833, 2021).", "At Au the isomer shift comes out as +4.49 mm/s.", "By Löwdin's projections in the DFT code, Au's d orbitals hold 9.59 electrons, and dxy + dx²−y² − (dxz + dyz)/2 − dz² is 0.00, with z along the axis of Vzz. These counts move charge from anions to cations, so they compare only between sites with like neighbours, and to about 0.03 electron. A positive imbalance makes Vzz more positive, but uneven p orbitals, which aren't counted, often outweigh it.", "The isomer shift is against a source in Pt, from the density at the nucleus by a straight line that is fitted to the measured shifts of 12 sites. It misses those by nearly a fifth of their range, so the shift isn't given as a value."]}, "run_times": {"this_property": ["r²SCAN single point with electric field gradients (10 atoms, 2,352 k-points): 2.0 min on 4 vCPUs (Intel Xeon).", "r²SCAN single point with electric field gradients on a coarser k-mesh as a check (10 atoms, 1,152 k-points): 46 s on 4 vCPUs (Intel Xeon).", "r²SCAN single point (10 atoms, 576 k-points): 57 s on 4 vCPUs (AMD EPYC).", "Together these used 15 vCPU-minutes."]}}